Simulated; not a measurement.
{"property": "how strain changes a hop's barrier", "host": "zinc-blende BN", "formula": "BN", "defect": "an interstitial W", "symbol": "W_i", "method": "Plane-wave PAW DFT, in a supercell of 256 sites with one k-point away from Γ, Gaussian smearing of 0.01 eV and no symmetry, at 0 K and without vibrations, dispersion or spin–orbit coupling. The starts are the lowest form and the highest saddle of the lowest path for long-range travel that a search with elastic bands had found in r²SCAN, without strain and with an older build. r²SCAN relaxed the atoms to 0.005 eV/Å without strain, and to 0.01 at each strain of the series. The saddle, to twice those forces, came from a minimum-mode search that tested its curvature and order once but not its ends, and was mostly followed by relaxations across that mode and our own Newton steps along it. HSE06 and PBEsol each moved the atoms again, without strain. Each method has its own lattice and elastic constants, and its cutoff's middle is 570 eV in r²SCAN, 510 eV in HSE06 and 510 eV in PBEsol. Each relaxed cell was searched for lower electronic states. A strained one starts from the unstrained structure and magnetic order, so another form may come lower under strain. Dipoles come from the stress less the perfect supercell's, averaged over the defect's own symmetry. Charged formation energies have Kumagai and Oba's correction, with r²SCAN's static permittivity and its slope in the strain. Their dipoles take the band edge's own slope, in place of the program's estimated offset. A barrier is a plain difference of energies.", "known_error": "This kind missed its check against measurements. The main methods missed five measured migration volumes, all small, by 93% of their mean size on average. Only one was in a host with a gap, germanium, where r²SCAN has the right sign but over twice the size. No saddle's anisotropy was checked. A migration volume can depend on the supercell's size, mostly in oxides and Ge. In r²SCAN a larger supercell changed 13 of 77 migration volumes by over 10% and 0.5 Å³, with a median of 19% among those. Ten of them were among the 32 in oxides, and two among the five in Ge.", "definitions": "Strain and stress are positive in tension. The conventional cell's a lies along x and its b in the plane of x and y, and tensors are listed as xx, yy, zz, yz, xz and xy. The elastic dipole is minus the formation energy's slope in the strain, with the atoms' chemical potentials fixed. The relaxation volume is that energy's slope in the pressure, where 1 Å³ is 6.24 meV/GPa. It's the crystal's change of volume at a fixed number of sites. An atom's listed neighbours are only its nearest, and may leave out bonds that are over about a tenth longer. A charged defect's values depend on where its electrons go, and have the Fermi level tied to the valence band's top unless they name the conduction band. Where a strain splits either edge, dipoles and slopes take its mean. The barrier is the saddle's energy over the lowest form's, which needn't lie beside it, and leaves out the defect's formation. The migration dipole is the saddle's less the mean over the lowest form's orientations, and a positive migration volume means that pressure raises the barrier. Under biaxial strain the crystal is a film on the named plane with a free face, and under uniaxial stress a bar along the named direction with free sides, both by linear elasticity. Slopes are for the printed orientation under each equivalent plane or direction. The series takes at each sign the one that lowers the energy most, as if the defect could turn, and does so for the form and the saddle separately, so it gives the easiest copy of this hop, which needn't be enough for long-range travel. The barrier's slopes hold only while a strain splits the lowest form's orientations by less than kT.", "notes": ["Another form lay within 0.15 eV of the lowest, and could fall below it under strain.", "This charge needn't be the stable one at a given Fermi level."], "host_crystal": {"space_group": "F-43m", "a_b_c_Å": {"r²SCAN": [3.61, 3.61, 3.61], "HSE06": [3.596, 3.596, 3.596], "PBEsol": [3.606, 3.606, 3.606]}, "volume_per_atom_Å3": {"r²SCAN": 5.88, "HSE06": 5.81, "PBEsol": 5.86}, "bulk_modulus_GPa": {"r²SCAN": 390, "HSE06": 404, "PBEsol": 386}, "elastic_constants_in_r²SCAN_GPa": {"C11": 823, "C12": 174, "C44": 467}, "band_gap_eV": {"r²SCAN": 5.0, "HSE06": 5.8, "PBEsol": 4.29}, "gap_under_pressure_meV_per_GPa": {"r²SCAN": 3.3, "HSE06": 3.3, "PBEsol": 2.7}}, "lowest_form": {"charge": 2, "net_spin_μB": 0, "structure_in_r²SCAN": {"point_group_within_0.04_Å": "m", "in_words": "One W lies between the sites, with 6 N at 1.87 to 2.13 Å and 4 B at 1.96 to 2.00 Å. One B lies between the sites, with 3 N at 1.35 to 1.49 Å. A site of B, which in the perfect crystal has 4 neighbours at a mean 1.56 Å, is empty, with 2 N at 1.49 Å, 1 N at 1.64 Å and 1 N at 1.88 Å from its middle. The host's other largest moves are B by 0.54 Å, B by 0.44 Å, B by 0.44 Å and N by 0.41 Å.", "nearest_atoms_Å": ["B 0.60 -0.60 0.26", "W -0.71 0.71 -0.50", "N 1.18 -1.18 1.34", "N -0.52 -1.25 -0.48", "N 1.25 0.52 -0.48", "N -0.74 0.74 1.37", "B -2.00 0.08 -1.83", "B -0.08 2.00 -1.83", "B -2.06 2.06 0.05", "N -2.79 0.92 -0.73", "N -0.92 2.79 -0.73", "N -0.90 0.90 -2.61"]}, "Bader_charges_and_volumes_in_r²SCAN": "W +1.41 e and 9.6 Å³; B +2.18 e and 1.5 Å³; the perfect host's B +2.26 e and 1.5 Å³; the perfect host's N -2.26 e and 10.3 Å³", "elastic_dipole_eV": {"r²SCAN": [64.8, 64.8, 59.3, -22.1, 22.1, -38.6], "HSE06": [65.3, 65.3, 59.7, -22.0, 22.0, -38.7], "PBEsol": [62.4, 62.4, 57.7, -21.1, 21.1, -36.0]}, "relaxation_volume_Å3": {"r²SCAN": 25.8, "HSE06": 25.2, "PBEsol": 25.2}, "relaxation_volume_with_the_Fermi_level_at_the_conduction_band_Å3": {"r²SCAN": 26.9, "HSE06": 26.2, "PBEsol": 26.1}}, "saddle": {"charge": 2, "net_spin_μB": 0, "structure_in_r²SCAN": {"point_group_within_0.04_Å": "m", "in_words": "One W lies between the sites, with 1 B at 1.82 Å, 3 N at 1.86 to 1.89 Å, 3 B at 2.15 to 2.18 Å and 3 N at 2.33 to 2.36 Å. One B lies between the sites, with 1 N at 1.33 Å and 1 W at 1.82 Å. One N has 1 B at 1.33 Å and 3 B at 1.50 to 1.59 Å, and lies 0.41 Å from a site of N, which in the perfect crystal has 4 neighbours at a mean 1.56 Å. A site of B, which in the perfect crystal has 4 neighbours at a mean 1.56 Å, is empty, with 4 N at 1.93 to 2.03 Å from its middle. The host's other largest moves are N by 0.46 Å, N by 0.37 Å and N by 0.37 Å.", "nearest_atoms_Å": ["B -0.64 0.00 0.00", "N -0.66 -0.94 -0.94", "W 0.88 0.71 0.71", "B 0.44 -1.66 -1.66", "B -1.44 0.20 -1.72", "B -1.44 -1.72 0.20", "N 1.52 1.31 -0.93", "N 1.52 -0.93 1.31", "N -0.74 1.40 1.40", "B 2.37 2.14 0.11", "B 2.37 0.11 2.14", "B 0.32 2.20 2.20", "N 1.30 1.12 2.96", "N 1.30 2.96 1.12", "N 3.17 1.10 1.10"]}, "Bader_charges_and_volumes_in_r²SCAN": "W +1.55 e and 9.9 Å³; B +1.25 e and 3.7 Å³; N -2.40 e and 9.8 Å³", "elastic_dipole_eV": {"r²SCAN": [55.8, 59.3, 59.3, 4.3, -4.6, -4.6], "HSE06": [56.2, 59.4, 59.4, 3.5, -4.6, -4.6], "PBEsol": [55.0, 57.0, 57.0, 3.2, -4.6, -4.6]}, "relaxation_volume_Å3": {"r²SCAN": 23.9, "HSE06": 23.1, "PBEsol": 23.4}, "relaxation_volume_with_the_Fermi_level_at_the_conduction_band_Å3": {"r²SCAN": 24.9, "HSE06": 24.2, "PBEsol": 24.2}}, "hop": {"largest_moves_between_its_ends": "W by (-0.8, -0.6, -0.9) Å and B by (-1.1, 0.1, -0.8) Å", "barrier_eV": {"r²SCAN": 2.02, "HSE06": 1.98, "PBEsol": 1.95}, "migration_dipole_eV": {"r²SCAN": [-7.2, -3.7, -3.7, 4.3, -4.6, -4.6], "HSE06": [-7.3, -4.1, -4.1, 3.5, -4.6, -4.6], "PBEsol": [-5.9, -3.9, -3.9, 3.2, -4.6, -4.6]}, "migration_volume_Å3": {"r²SCAN": -2.0, "HSE06": -2.1, "PBEsol": -1.9}, "slopes_of_the_barrier": {"meV_per_%_of_biaxial_strain": {"(0 0 1), (0 1 0)": {"r²SCAN": 94, "HSE06": 96, "PBEsol": 80}, "(1 0 0)": {"r²SCAN": 43, "HSE06": 50, "PBEsol": 52}}, "meV_per_%_of_strain_under_uniaxial_stress": {"[1 1 0], [1 0 1]": {"r²SCAN": 93, "HSE06": 94, "PBEsol": 86}, "[1 -1 0], [1 0 -1]": {"r²SCAN": 1, "HSE06": 3, "PBEsol": -5}, "[0 1 1]": {"r²SCAN": -21, "HSE06": -10, "PBEsol": -6}, "[0 1 -1]": {"r²SCAN": 64, "HSE06": 61, "PBEsol": 58}}}, "classical_rates_with_an_assumed_prefactor_of_1e13_per_s": {"at_400_°C": {"log10_of_hops_per_s": {"r²SCAN": -2.1, "HSE06": -1.8, "PBEsol": -1.6}, "factor_at_1_GPa_of_pressure": {"r²SCAN": 1.2, "HSE06": 1.2, "PBEsol": 1.2}, "range_of_the_methods_in_decades": 0.5}}}, "agreement_of_the_methods": "Each of the defect's volumes and slopes has 3 methods. Of the 10 that aren't close to zero, they agree on every sign, and their range is a median 8% of the largest size.", "series_in_r²SCAN": {"hydrostatic_pressure": {"volume_change_%": [-1.5, 0.0, 1.5], "pressure_GPa": [6.04, 0.0, -5.69], "lowest_form": {"mean_distance_from_W_to_its_3_nearest_N_Å": [1.928, 1.935, 1.943]}, "saddle": {"mean_distance_from_W_to_its_1_nearest_B_Å": [1.809, 1.817, 1.823]}, "barrier_eV": [1.945, 2.017, 2.09]}, "biaxial_strain_on_(0 0 1)_unless_another_is_named": {"strain_%": [-2.0, -1.0, 0.0, 1.0, 2.0], "stress_GPa": [-19.91, -9.59, 0.0, 8.9, 17.17], "volume_change_per_unit_strain": 1.58, "lowest_form": {"plane": ["(0 1 0)", "(0 1 0)", null, "(0 0 1)", "(0 0 1)"], "mean_distance_from_W_to_its_3_nearest_N_Å": [1.92, 1.927, 1.935, 1.943, 1.951]}, "saddle": {"plane": ["(0 0 1)", "(0 0 1)", null, "(1 0 0)", "(1 0 0)"], "mean_distance_from_W_to_its_1_nearest_B_Å": [1.79, 1.808, 1.817, 1.828, 1.839]}, "barrier_eV": [1.923, 1.954, 2.017, 2.103, 2.175]}, "uniaxial_stress_along_[1 1 0]_unless_another_is_named": {"strain_%": [-1.0, 0.0, 1.0], "stress_GPa": [-9.6, 0.0, 8.99], "volume_change_per_unit_strain": 0.79, "lowest_form": {"direction": ["[1 1 0]", null, "[1 -1 0]"], "mean_distance_from_W_to_its_3_nearest_N_Å": [1.931, 1.935, 1.94]}, "saddle": {"direction": ["[1 1 0]", null, "[0 1 1]"], "mean_distance_from_W_to_its_1_nearest_B_Å": [1.817, 1.817, 1.824]}, "barrier_eV": [2.279, 2.017, 2.398]}}, "run_times": ["r²SCAN relaxation and search for lower states of the perfect supercell, in the DFT code (256 atoms): 100 s on 8 vCPUs (AMD EPYC).", "r²SCAN relaxation and search for lower states, in the DFT code (257 atoms): 222 s on 8 vCPUs (AMD EPYC).", "r²SCAN relaxations and searches for lower states under strain of the perfect supercell, in the DFT code, 7 runs (256 atoms): 153 to 431 s each on 8 vCPUs (AMD EPYC).", "r²SCAN relaxations and searches for lower states under strain, in the DFT code (257 atoms): 3,642 s on 8 vCPUs (Intel Xeon).", "r²SCAN saddle search and search for lower states, in the DFT code (257 atoms): 1,323 s on 8 vCPUs (Intel Xeon).", "r²SCAN saddle searches and searches for lower states under strain, in the DFT code (257 atoms): 5,507 s on 8 vCPUs (Intel Xeon).", "HSE06 relaxation and search for lower states of the perfect supercell, in the DFT code (256 atoms): 29 s on one H200.", "HSE06 relaxation and search for lower states, in the DFT code (257 atoms): 2,490 s on 8 vCPUs (AMD EPYC 9755).", "HSE06 saddle search and search for lower states, in the DFT code (257 atoms): 1,639 s on 8 vCPUs (AMD EPYC).", "PBEsol relaxation and search for lower states of the perfect supercell, in the DFT code (256 atoms): 63 s on 8 vCPUs (AMD EPYC).", "PBEsol relaxation and search for lower states, in the DFT code (257 atoms): 224 s on 8 vCPUs (Intel Xeon).", "PBEsol saddle search and search for lower states, in the DFT code (257 atoms): 392 s on 8 vCPUs (Intel Xeon)."]}